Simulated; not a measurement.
{"formula": "CaAg2SnS4", "space_group": "I-42m", "property": "refractive index and optical absorption", "method": {"name": "r²SCAN+rVV10 by independent particles, moved to HSE06's gap, without excitons, local fields, phonons or spin–orbit coupling", "program": "dft", "known_error": "In our tests on 54 crystals with direct gaps over 1.2 eV, it missed the refractive index measured below the gap by 3% on average, while Abbe numbers were about a quarter too high, and absorption near the edge was often only half the measured."}, "notes": ["The onsets share the error of HSE06's gap. In our tests on 80 compounds of Cu or Ag, HSE06 missed the measured gap by 0.35 eV on average, and was usually too narrow.", "The remaining notes are on the crystal's structure and ground state.", "r²SCAN+rVV10 puts Cu's and Ag's filled d levels too high, so such a compound's gap is typically 0.6 to 1.1 eV too narrow, and can close."], "caution": "Some of these results are doubtful; see the notes after them.", "structure": {"cell": {"a": 6.18, "c": 10.523}, "sites": [["Ag", "4d", 0, 0.5, 0.25], ["Ca", "2a", 0, 0, 0], ["Sn", "2b", 0, 0, 0.5], ["S", "8i", 0.2267, 0.2267, 0.3711]], "relaxed_in": "r²SCAN+rVV10", "starting_structure": "a calculated one, made by putting other elements into a structure from the Materials Project or the Crystallography Open Database and relaxing it with the learned potential PET-OMat"}, "values": {"refractive_index_at_long_wavelengths": 2.36, "electronic_permittivity": 5.58, "refractive_index_at_589_nm": 2.66, "refractive_index_at_589_nm_by_polarisation": {"across c": 2.64, "along c": 2.7}, "birefringence_at_long_wavelengths": 0.022, "birefringence_at_589_nm": 0.061, "abbe_number": null, "onset_of_direct_absorption_at_1_per_μm_eV": 2.13, "onset_above_band_gap_eV": 0.03, "onset_of_direct_absorption_at_10_per_μm_eV": 3.05, "direct_absorption_at_589_nm_per_μm": 0.37, "efficiency_of_an_ideal_solar_cell_0.5_μm_thick_by_direct_absorption_percent": 19.5}, "ground_state": {"method": "r²SCAN+rVV10", "program": "dft", "energy_above_hull_meV_per_atom": 80, "magnetic_order": "none"}, "notes_on_the_results": {"notes": ["Every transition is moved up by 0.67 eV, which makes the least direct gap 2.10 eV, as in HSE06. That is also its band gap.", "The transition across r²SCAN+rVV10's least direct gap, at Γ, is allowed: its Kane energy 2|p|²/m is 3.96 eV, as a mean over polarisations (3.6 across c and 4.8 along c). That is summed over the 3 transitions within about 0.03 eV of the lowest.", "The polarisations' onsets lie close together: their spread, from where one reaches 1 per μm to where all do, is 0.04 eV.", "Up to 9 eV, the mean ε₂, smoothed by 0.1 eV, has 5 peaks, of which the lowest in energy and the most prominent are 3.1 at 3.4 eV, 6.8 at 5.0 eV, 7.2 at 6.3 eV and 6.2 at 8.4 eV.", "Light of 589 nm lies above the direct gap, so the index there is the real part of a complex one, which we haven't tested and which can change fast with the wavelength. The mean index rises by 0.1159 from 656 to 486 nm, for an Abbe number of 14.4, which doesn't count, since the crystal absorbs at or near those wavelengths.", "Sunlight (AM1.5G) offers 12.5 mA/cm² above the band gap of 2.10 eV, of which a film 500 nm thick on a mirror, with no reflection at its front, absorbs 11.8. With only the radiative loss of a perfect absorber with that gap, a film's efficiency would be 19.5%."]}, "run_times": {"this_property": ["HSE06 single point with band energies (8 atoms, 75 k-points, bands at 4 k-points): 25 s on 16 vCPUs (Intel Xeon).", "r²SCAN+rVV10 single point with independent-particle optics, 2 runs (8 atoms, 5×5×5 k-mesh): 23 s (1 k-point for the optics, 18 empty bands) and 1.9 min (43 empty bands, k·p interpolation between the k-points) on 4 vCPUs (AMD EPYC).", "Together these used 16 vCPU-minutes."]}}